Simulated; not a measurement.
{"formula": "LaMn4B4", "space_group": "P2/c", "property": "electric field gradients and quadrupole couplings", "method": {"name": "r²SCAN", "program": "dft", "known_error": "In our tests on 74 crystals, none a known magnet or with a U, 83 quadrupole couplings lay typically 10% from the measured ones, but small ones can be far off, and in four salts with nearly degenerate d orbitals Fe's Mössbauer splittings were mostly 1.6 to 3 times too large."}, "notes": ["The gradients are for atoms at rest. Vzz is the tensor's principal value of largest size. A coupling is the size of eQVzz/h, for the isotope's tabulated quadrupole moment Q (Stone, IAEA, INDC(NDS)-0833, 2021). A site's number counts its element's sites in the structure's order.", "The gradients are those of the magnetic state, whose order, uneven filling of the orbitals or slight distortion can give a site a gradient or an asymmetry that the structure's symmetry forbids. Where it makes a site's atoms differ, the largest is given. An NQR line leaves out the hyperfine field of that order, which would split it.", "The remaining notes are on the crystal's structure and ground state.", "r²SCAN can give a metal moments that are too large, or that the real one lacks, and can choose the wrong order."], "caution": "Some of these results are doubtful; see the notes after them.", "structure": {"cell": {"a": 7.252, "b": 3.956, "c": 10.279, "beta": 134.22}, "sites": [["La", "2e", 0, 0.2169, 0.25], ["Mn", "4g", 0.2536, 0.1314, 0.6309], ["Mn", "4g", 0.4745, 0.3715, 0.1148], ["B", "4g", 0.1261, 0.3634, 0.047], ["B", "4g", 0.4829, 0.1285, 0.9239]], "relaxed_in": "r²SCAN", "starting_structure": "a calculated one from the Alexandria database"}, "values": {"sites": {"La": {"Vzz_1e21_V_per_m2": 24.0, "asymmetry": 0.15, "isotope": "139La", "quadrupole_coupling_size_MHz": 120, "highest_NQR_line_MHz": 25.6}, "Mn1": {"Vzz_1e21_V_per_m2": -4.29, "asymmetry": 0.77, "isotope": "55Mn", "quadrupole_coupling_size_MHz": 34.2, "highest_NQR_line_MHz": 9.41}, "Mn2": {"Vzz_1e21_V_per_m2": 6.51, "asymmetry": 0.84, "isotope": "55Mn", "quadrupole_coupling_size_MHz": 51.9, "highest_NQR_line_MHz": 14.1}, "B1": {"Vzz_1e21_V_per_m2": 1.35, "asymmetry": 0.17, "Vzz_axis": "at 88° to its shortest bond (to B)", "isotope": "11B", "quadrupole_coupling_size_MHz": 1.32, "highest_NQR_line_MHz": 0.663}, "B2": {"Vzz_1e21_V_per_m2": 0.99, "asymmetry": 0.47, "Vzz_axis": "at 88° to its shortest bond (to B)", "isotope": "11B", "quadrupole_coupling_size_MHz": 0.975, "highest_NQR_line_MHz": 0.505}}}, "ground_state": {"method": "r²SCAN", "program": "dft", "energy_above_hull_meV_per_atom": 83, "magnetic_order": "antiferromagnetic"}, "notes_on_the_results": {"notes": ["By Löwdin's projections, B1's p orbital along the axis of Vzz holds 0.82 electrons, and the two across it 0.97 each on average; B2's p orbital along the axis of Vzz holds 0.85 electrons, and the two across it 0.97 each on average. These counts move charge from anions to cations, so they compare only between sites with like neighbours, and to about 0.03 electron. In our tests an imbalance of under 0.2 electron followed the gradient poorly.", "At La, Mn1 and Mn2, a coarser mesh of k-points may change the gradient by up to a quarter, or by 0.04 × 10²¹ V/m² where it is small.", "Where the asymmetry is near 1, Vzz's sign and axis say little.", "The remaining notes are on the crystal's structure and ground state.", "The crystal's relaxation began in space group P4_2/n with 18 atoms in the primitive cell, and didn't keep that symmetry."]}, "run_times": {"this_property": ["r²SCAN single point with electric field gradients, 2 runs (36 atoms, spin-polarised): 99 s (112 k-points) and 2.6 min (240 k-points) on 16 vCPUs (AMD EPYC).", "r²SCAN single point (36 atoms, 224 k-points, spin-polarised): 3.1 min on 16 vCPUs (AMD EPYC).", "Together these used 2.0 vCPU-hours."]}}